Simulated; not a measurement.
{"formula": "LiSiBO4", "space_group": "I-4", "property": "lattice thermal conductivity", "of": {"temperature_K": 600}, "method": {"name": "the phonons' Boltzmann equation with three-phonon, four-phonon and isotope scattering, and wave-like tunnelling between branches, on forces from r²SCAN", "program": "The DFT code, phono3py 4.13 and FourPhonon 1.3, with our own scripts for the force constants", "known_error": "In our test of r²SCAN near 300 K on 44 crystals that are bonded in three dimensions, it lay typically 13% above single crystals' measured values and 50% above polycrystals', and one in ten was off by a factor of 2."}, "notes": ["The conductivity is a mean over directions, for the perfect lattice as it is at 0 K, whether or not that survives to this temperature.", "The force constants were fitted to the forces in 206 randomly displaced supercells, with Born charges found by perturbation theory with r²SCAN.", "The strongest bonds set the cubic forces' share, which says little of a loosely held atom.", "The carriers' medians are weighted by the heat that each mode carries, and that of the free path needn't be the product of the other two. These medians follow whichever modes still carry the heat, so more scattering can raise them.", "Branches are counted from the lowest at each wavevector.", "The phonons' mesh has 1,694 wavevectors, and a listed mode's share of the heat is that of all its equivalent wavevectors together. The modes nearest Γ also stand for the longer waves that the mesh misses, so their shares, and those of the lowest frequencies, depend on the mesh.", "Tunnelling between branches is in the conductivity, and is left out of the shares of the heat and of the medians.", "The crystal is taken as perfectly ordered, and any mixing of its elements on one kind of site, as in a solid solution, would usually lower the conductivity, and greatly if their masses differ widely.", "Wavevectors q are in the reciprocal axes of the conventional cell.", "The remaining notes are on the crystal's structure and ground state.", "The gap in r²SCAN is typically 20 to 30% too narrow, by our tests."], "values": {"conductivity_W_per_m_K": 12, "conductivity_by_axis_W_per_m_K": {"a": 12, "b": 12, "c": 12}, "isotopically_pure_conductivity_W_per_m_K": 12, "conductivity_in_100_nm_grains_W_per_m_K": 9.2, "conductivity_by_axis_within_one_100_nm_grain_W_per_m_K": {"a": 9.4, "b": 9.4, "c": 8.7}, "frequency_below_which_heat_is_carried_in_100_nm_grains_cm-1": {"50%": 164, "90%": 373}, "percent_of_heat_by_the_lowest_three_branches_in_100_nm_grains": 82, "lattice_thermal_diffusivity_mm2_per_s": 3.3, "isochoric_heat_capacity_MJ_per_m3_K": 3.65, "heat_carriers": {"median_free_path_nm": 16, "median_speed_km_per_s": 4.6, "median_lifetime_ps": 3.0, "percent_of_heat_capacity_that_carries_half_the_heat": 1.9}, "frequency_below_which_heat_is_carried_cm-1": {"50%": 137, "90%": 319}, "percent_of_heat_by_frequency_cm-1": {"0 to 50": 10, "50 to 100": 25, "100 to 150": 20, "150 to 200": 20, "200 to 250": 11, "250 to 300": 3, "300 to 350": 3, "350 to 400": 1, "400 to 450": 1, "450 to 500": 1, "over 500": 5}, "percent_of_heat_by_branch": {"1": 30, "2": 34, "3": 22, "4": 2, "5": 2, "6": 2, "7 to 21": 8}, "modes_that_carry_the_most_heat": [{"branch": 1, "at": "q = (1/11, 0, 0)", "equivalent_wavevectors": 4, "frequency_cm-1": 33, "speed_km_per_s": 4.8, "lifetime_ps": 50, "percent_of_heat": 2.8}, {"branch": 2, "at": "q = (1/11, 0, 0)", "equivalent_wavevectors": 4, "frequency_cm-1": 40, "speed_km_per_s": 5.7, "lifetime_ps": 34, "percent_of_heat": 2.6}, {"branch": 2, "at": "q = (1/11, 1/11, 1/7)", "equivalent_wavevectors": 8, "frequency_cm-1": 68, "speed_km_per_s": 5.6, "lifetime_ps": 21, "percent_of_heat": 2.4}, {"branch": 1, "at": "q = (1/11, 1/11, 0)", "equivalent_wavevectors": 4, "frequency_cm-1": 54, "speed_km_per_s": 5.5, "lifetime_ps": 38, "percent_of_heat": 2.3}, {"branch": 1, "at": "q = (1/11, 0, 1/7)", "equivalent_wavevectors": 8, "frequency_cm-1": 43, "speed_km_per_s": 4.2, "lifetime_ps": 30, "percent_of_heat": 2.1}, {"branch": 3, "at": "q = (0, 0, 1/7)", "equivalent_wavevectors": 2, "frequency_cm-1": 57, "speed_km_per_s": 8.2, "lifetime_ps": 25, "percent_of_heat": 2.0}, {"branch": 3, "at": "q = (1/11, 0, 0)", "equivalent_wavevectors": 4, "frequency_cm-1": 58, "speed_km_per_s": 8.3, "lifetime_ps": 11, "percent_of_heat": 1.8}, {"branch": 2, "at": "q = (1/11, 0, 1/7)", "equivalent_wavevectors": 8, "frequency_cm-1": 56, "speed_km_per_s": 5.5, "lifetime_ps": 14, "percent_of_heat": 1.8}], "heat_capacity_weighted_anharmonic_linewidth_percent_of_frequency": 2.1, "cubic_forces_at_classical_thermal_displacements_percent_of_harmonic": 17, "four_phonon_percent_of_heat_carrying_phonons_scattering": 12, "tunnelling_percent_of_conductivity": 5}, "structure": {"cell": {"a": 4.391, "c": 6.829}, "sites": [["Li", "2a", 0, 0, 0], ["Si", "2b", 0, 0, 0.5], ["B", "2c", 0, 0.5, 0.25], ["O", "8g", 0.1552, 0.2719, 0.3719]], "relaxed_in": "r²SCAN", "starting_structure": "a calculated one from the Materials Project"}, "ground_state": {"method": "r²SCAN", "program": "dft", "energy_above_hull_meV_per_atom": 0, "magnetic_order": "none"}, "notes_on_the_results": {"notes": ["The conductivity would be 14% higher without four-phonon scattering, and unchanged in the relaxation-time approximation.", "Our own correction for the longest sound waves, which phono3py's mesh samples poorly, gives 9% of the conductivity.", "The grains' walls are taken to scatter every phonon. The conductivity in grains includes 0.56 W/(m K) of tunnelling, which was calculated again with the walls' scattering added to the modes' widths. The values by axis within one grain include tunnelling.", "Tunnelling isn't calculated again for the mean values without four-phonon scattering and with one isotope of each element, but is held at 0.55 W/(m K).", "By the fitted force constants, the lowest optical mode at Γ is 273 cm⁻¹, with 96% of its kinetic energy on O; and the lowest mode of the waves that double the cell, at q = (1/2, 0, 1/2), is 111 cm⁻¹, with 59% of its kinetic energy on O, 23% on Si and 10% on Li. A mode can be low because its atoms are heavy, so these shares needn't show which atom is held most loosely.", "A separate calculation of its harmonic spectrum, by frozen waves, found no imaginary mode at its own wavevectors."]}, "run_times": {"this_property": ["Drawing of randomly displaced supercells: 1 s on 4 vCPUs (Intel Xeon).", "r²SCAN single point, 210 runs: from 5 s (21 atoms, 12 k-points) to 13 s (35 atoms, 16 k-points) on 4 vCPUs (AMD EPYC), summing to 26 min.", "r²SCAN DFPT permittivity and Born charges with their ground state (7 atoms, 128 k-points, further k-points of its own for the field's response): 10 s on 4 vCPUs (AMD EPYC).", "phono3py and FourPhonon, phonon Boltzmann transport with three-phonon scattering and randomly sampled four-phonon processes, after a fit of force constants to given forces (7 atoms, 1,694 three-phonon q-points): 5.9 min on 16 vCPUs (AMD EPYC).", "Together these used 3.3 vCPU-hours."]}}